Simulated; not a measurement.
{"formula": "Cd3SiO5", "space_group": "P4/nmm", "property": "point defect", "of": {"defect": "Li on Cd's site", "site": ["Cd", "4d", 0, 0, 0]}, "method": {"name": "r²SCAN supercell at one k-point, searched from several starting structures in PBEsol, relaxed in VASP, given its energies by single points in our DFT code, corrected for its size, and set against HSE06's band edges", "program": "VASP 6.6.1 for the supercells' structures, with our DFT code for their energies, our DFT code for the band edges and the permittivity, and pydefect 0.10.1 for the correction", "known_error": "Twenty-four acceptors' levels were 0.26 eV from measured ones on average, and mostly too deep, and localised holes were up to 0.8 eV too deep; formation energies were 0.5 eV off for Schottky and Frenkel pairs, nearly all in halides, and a like calculation of neutral oxygen vacancies was 0.8 eV off. All those tests but the oxygen vacancies' had VASP's energies for the supercells, and not our DFT code's. The cells weren't relaxed again in our DFT code, which would usually change the energies only slightly. A capture's relaxation and emission peak are more sensitive to that."}, "notes": ["O₂ is taken as no richer than at 1000 K and 1 bar, and all else is at 0 K.", "The remaining notes are on the crystal's structure and ground state.", "The gap of an oxide of Zn, Cd, In or tetravalent Sn in r²SCAN is often half the real one."], "caution": "Some of these results are doubtful; see the notes after them.", "values": {"host_band_gap_eV": 2.52, "stable_charges": [0, -1], "further_charges_may_be_stable": true, "transition_levels": [{"charges": "0/-1", "above_valence_band_eV": 0.98, "below_conduction_band_eV": 1.53, "kind": "hole localised at the defect"}], "formation_energy_with_fermi_level_at_valence_band_top_eV": {"+1": null, "0": 1.86, "-1": 2.84}, "formation_energy_with_fermi_level_in_mid_gap_eV": 1.58, "growth_for_these_energies": {"favours_the_defect": "most", "chemical_potentials_from_elements_at_0_K_eV": {"Li": -3.02, "Cd": -1.41}, "in_equilibrium_with": ["O₂ gas at 1000 K and 1 bar", "solid CdO from the Materials Project", "solid Cd₂SiO₄ from the Materials Project", "solid Li₂CdSiO₄ from the Materials Project"]}, "unpaired_electrons": {"0": 1, "-1": 0}, "capture_of_a_carrier": {"charge_before": 0, "captures": "electron", "zero_phonon_line_eV": 1.53, "relaxation_energy_eV": 1.14, "mean_phonon_energy_meV": 35, "huang_rhys_factor": 32.3, "classical_barrier_to_nonradiative_capture_eV": 0.03, "emission_peak_if_radiative_eV": null, "emission_width_at_300_K_eV": null}}, "structure": {"origin_choice": 2, "cell": {"a": 6.827, "c": 4.997}, "sites": [["Cd", "2c", 0.25, 0.25, 0.4647], ["Cd", "4d", 0, 0, 0], ["Si", "2b", 0.75, 0.25, 0.5], ["O", "2c", 0.25, 0.25, 0.8938], ["O", "8i", 0.25, 0.5607, 0.3008]], "relaxed_in": "r²SCAN", "starting_structure": "a calculated one from the Materials Project"}, "ground_state": {"method": "r²SCAN", "program": "our DFT code", "energy_above_hull_meV_per_atom": 1, "magnetic_order": "none"}, "notes_on_the_results": {"notes": ["Charges from +3 to −1 were calculated, in a supercell of 72 atoms whose images lie 10.0 Å apart. There, at one mean-value k-point, away from Γ, VASP relaxed 18 defect structures with PBEsol, and then, with r²SCAN, the best at each charge that the defect held. A relaxation stops, often at its first step in the second functional, once it is predicted to gain under 4 meV more in the first or 8 meV in the second, and that gain is counted. One that runs out of steps may have up to 50 meV left. The size correction (after Kumagai and Oba) uses a static permittivity of 9.4 to 19.2 by axis. Of two sites it is on the one that is lowest at a charge of −1, by 0.04 eV in PBEsol. Its other charges were started only there, and on another site its levels may differ.", "Aligned by the mean electrostatic potential, HSE06's valence-band top lies 0.70 eV below r²SCAN's, and its conduction-band bottom 0.27 eV above r²SCAN's, whose gap is 1.54 eV with the supercell's settings. Unless it is said below, a deep level stays put while those edges move, so its depth changes by that edge's shift.", "The formation energies and levels are from single points in our DFT code with r²SCAN, at the same k-point, on the structures that VASP relaxed: the perfect cell's and the defect's at charges of +2, +1, 0 and −1, and also as the trapped hole distorts it. The elements' energies are our DFT code's too, as the chemical potentials are. The structures, the spins, the orbitals that decide which states count and the relaxation that follows a capture are VASP's. So are r²SCAN's own gap and band edges above, and the energy by which the perfect crystal traps a carrier, which therefore compares only roughly with the energies here. Any other structure's energy is VASP's, plus the two codes' difference at the nearest of those charges.", "At the level (0/−1) the hole is localised on a single O (one with 4 Cd neighbours). Its energy is taken from the orbital that it empties, in the distorted cell with that orbital filled, since r²SCAN would spread it out, and moves with the valence-band top from r²SCAN to HSE06. It isn't known whether the defect can turn positive, since no starting structure put a second hole into the first one's distortion.", "At a charge of −1, it has 5 O at 2.18 to 2.38 Å, where Cd had 6 O at 2.31 to 2.47 Å (of which 1 O is now 2.97 Å away). At a charge of 0 the defect has the localised hole. 82% of its orbital is on one O. The O's 4 bonds to Cd, of 2.13 to 2.36 Å, change by between −0.01 and +0.83 Å. The O moves 0.49 Å relative to those neighbours.", "At a charge of +1 it or the atoms near it can rearrange, but the best such structure that was found didn't come out stable: it has 5 O at 2.00 to 2.25 Å, where Cd had 6 O at 2.31 to 2.47 Å (of which 1 O is now 2.87 Å away), and lies 0.5 Å off the site, and one O atom has moved 1.8 Å off its site, and two O have formed a bond of 1.52 Å.", "At a charge of 0 the defect can capture an electron from the conduction-band bottom, which frees 1.53 eV. The atoms then move, by 6.4 amu^½ Å in mass-weighted distance, and give 1.14 eV to phonons, so the emission peaks at 0.40 eV. Of that relaxation, 0.37 eV is the correction for the cell's size, mostly for the ions' polarisation beyond it. The motion and its forces are only those within the cell. By the forces that set off that motion, the phonons' mean energy is 35 meV, and so the Huang–Rhys factor is 32. That makes the band 0.47 eV wide at half its height in the cold, and 0.61 eV at 300 K. The two states' parabolas cross 0.03 eV up, which is the classical barrier to capture without light. Any error in HSE06's gap passes into these energies. Stiff modes rule the phonons' mean energy, so the Huang–Rhys factor is a lower bound. By these energies so much of what the capture frees goes to phonons that it would hardly give light, so its peak and width are only for information. In our tests in GaN, this method's emission peaks were 0.15 to 0.9 eV too low.", "A state at a charge of +2 isn't counted, since this method can't put a further, loosely held hole on the same footing as the trapped first one.", "By this method a hole also traps itself in the perfect crystal, by 0.40 eV, so no more than the rest of its depth binds it to the defect.", "Only the nearest neighbours are listed, so longer bonds may be left out. HSE06 often makes so wide a gap too narrow, by a few tenths of an eV or, in the widest, by over 2 eV, so levels may lie further from one edge or both than is given, and one just inside the true gap may be missed. The edges' error also passes into the formation energies of charged states, and of those with a shallow or localised carrier.", "With two or more holes, this defect may have a lower structure than the search found, since two O atoms can then bond, and not every pair was tried. So the values that this is likeliest to change aren't given, and the others are for the structures that were found."]}, "run_times": {"this_property": ["Our DFT code, r²SCAN single point (18 atoms, 48 k-points): 8 s on 4 vCPUs (Intel Xeon 6975P-C).", "Our DFT code, HSE06 single point with band energies (18 atoms, 54 k-points, bands at 1 k-point): 34 s on 16 vCPUs (AMD EPYC).", "Our DFT code, r²SCAN single point with band energies (18 atoms, 108 k-points, bands at 4 k-points): 18 s on 4 vCPUs (AMD EPYC).", "Our DFT code, r²SCAN DFPT Γ-point phonons, permittivity and Born charges with their ground state (18 atoms, 72 k-points, further k-points of its own for the field's response): 83 s on 16 vCPUs (AMD EPYC).", "pydefect, finite-size charge corrections, 32 runs: 2 to 3 s each on 4 vCPUs, summing to 75 s.", "Our DFT code, r²SCAN single point, 6 runs (72 atoms, 1 k-point): from 24 s to 53 s (spin-polarised, charged cell) on 4 vCPUs (Intel Xeon), summing to 3.4 min.", "Our DFT code, r²SCAN single point with band energies (18 atoms, 108 k-points, bands at 14 k-points): 18 s on 4 vCPUs (Intel Xeon).", "Its runs, timed or not, include those on the perfect crystal, and any on an element, but not those behind its hull of competing phases."]}}